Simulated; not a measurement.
{"formula": "SrP", "space_group": "P-62m", "property": "shifts of the vibrations at Γ with pressure", "method": {"name": "harmonic modes at Γ, from force constants by displacements in r²SCAN+rVV10, in cells with 2% less and more volume, with the shape and atoms relaxed", "program": "The DFT code, with our own scripts for the modes and their slopes", "known_error": "In our tests on 14 insulators without moments, half of 62 measured slopes, all under 10 cm⁻¹ per GPa, were met within 0.4, and nine in ten within 1.1."}, "notes": ["A Grüneisen parameter is −d ln ν/d ln V, and a slope is that times the frequency over the bulk modulus, both at zero pressure and 0 K.", "In our tests, two codes' Grüneisen parameters differed by up to 0.15 for lines above 170 cm⁻¹, and mostly by up to 0.4 for those from 90 to 150, and none under 90 was compared. For a line near 90 cm⁻¹ that pressure softens fast, they were −5.9 and −4.4.", "Polar modes are taken at their transverse frequencies."], "caution": "The crystal's structure or ground state is in some doubt; see the notes after the results.", "structure": {"cell": {"a": 8.045, "c": 6.025}, "sites": [["Sr", "3f", 0.3049, 0, 0], ["Sr", "3g", 0.6399, 0, 0.5], ["P", "2e", 0, 0, 0.3133], ["P", "4h", "1/3", "2/3", 0.1919]], "relaxed_in": "r²SCAN+rVV10", "starting_structure": "a measured one from the Crystallography Open Database"}, "values": {"highest_mode_slope_cm-1_per_GPa": 9.7, "highest_mode_gruneisen_parameter": 1.12, "least_gruneisen_parameter_of_modes_from_50_cm-1": 0.8, "modes": [{"frequency_cm-1": 107, "symmetry": "A2′", "allowed_in": "neither Raman nor infrared", "gruneisen_parameter": 1.5, "slope_cm-1_per_GPa": 3.2, "kinetic_energy_and_motion": "Sr 99%"}, {"frequency_cm-1": 109, "symmetry": "E″", "allowed_in": "Raman", "gruneisen_parameter": 1.1, "slope_cm-1_per_GPa": 2.3, "kinetic_energy_and_motion": "Sr 95%"}, {"frequency_cm-1": 110, "symmetry": "A1′", "allowed_in": "Raman", "gruneisen_parameter": 1.4, "slope_cm-1_per_GPa": 3.2, "kinetic_energy_and_motion": "Sr 99%"}, {"frequency_cm-1": 111, "symmetry": "E″", "allowed_in": "Raman", "gruneisen_parameter": 0.8, "slope_cm-1_per_GPa": 1.7, "kinetic_energy_and_motion": "Sr 94%"}, {"frequency_cm-1": 113, "symmetry": "E′", "allowed_in": "Raman and infrared", "gruneisen_parameter": 1.8, "slope_cm-1_per_GPa": 4.1, "kinetic_energy_and_motion": "Sr 98%"}, {"frequency_cm-1": 122, "symmetry": "E′", "allowed_in": "Raman and infrared", "gruneisen_parameter": 0.9, "slope_cm-1_per_GPa": 2.3, "kinetic_energy_and_motion": "Sr 88%"}, {"frequency_cm-1": 128, "symmetry": "E′", "allowed_in": "Raman and infrared", "gruneisen_parameter": 1.3, "slope_cm-1_per_GPa": 3.3, "kinetic_energy_and_motion": "Sr 92%"}, {"frequency_cm-1": 144, "symmetry": "A1″", "allowed_in": "neither Raman nor infrared", "gruneisen_parameter": 1.9, "slope_cm-1_per_GPa": 5.4, "kinetic_energy_and_motion": "P 100%; shifts P₂ groups"}, {"frequency_cm-1": 144, "symmetry": "A2″", "allowed_in": "infrared", "gruneisen_parameter": 0.9, "slope_cm-1_per_GPa": 2.6, "kinetic_energy_and_motion": "P 56%, Sr 44%; shifts P₂ groups"}, {"frequency_cm-1": 159, "symmetry": "A2′", "allowed_in": "neither Raman nor infrared", "gruneisen_parameter": 1.1, "slope_cm-1_per_GPa": 3.6, "kinetic_energy_and_motion": "Sr 100%"}, {"frequency_cm-1": 160, "symmetry": "A2″", "allowed_in": "infrared", "gruneisen_parameter": 1.9, "slope_cm-1_per_GPa": 6.2, "kinetic_energy_and_motion": "P 51%, Sr 49%"}, {"frequency_cm-1": 160, "symmetry": "A1′", "allowed_in": "Raman", "gruneisen_parameter": 1.1, "slope_cm-1_per_GPa": 3.7, "kinetic_energy_and_motion": "Sr 100%"}, {"frequency_cm-1": 173, "symmetry": "E″", "allowed_in": "Raman", "gruneisen_parameter": 1.22, "slope_cm-1_per_GPa": 4.2, "kinetic_energy_and_motion": "P 98%; turns P₂ groups"}, {"frequency_cm-1": 181, "symmetry": "A2″", "allowed_in": "infrared", "gruneisen_parameter": 1.71, "slope_cm-1_per_GPa": 6.2, "kinetic_energy_and_motion": "P 67%, Sr 33%; shifts P₂ groups"}, {"frequency_cm-1": 204, "symmetry": "E″", "allowed_in": "Raman", "gruneisen_parameter": 1.27, "slope_cm-1_per_GPa": 5.2, "kinetic_energy_and_motion": "P 96%; turns P₂ groups"}, {"frequency_cm-1": 215, "symmetry": "E′", "allowed_in": "Raman and infrared", "gruneisen_parameter": 1.59, "slope_cm-1_per_GPa": 6.9, "kinetic_energy_and_motion": "P 82%, Sr 18%; shifts P₂ groups"}, {"frequency_cm-1": 215, "symmetry": "E″", "allowed_in": "Raman", "gruneisen_parameter": 1.16, "slope_cm-1_per_GPa": 5.0, "kinetic_energy_and_motion": "P 96%; turns P₂ groups"}, {"frequency_cm-1": 223, "symmetry": "E′", "allowed_in": "Raman and infrared", "gruneisen_parameter": 1.46, "slope_cm-1_per_GPa": 6.6, "kinetic_energy_and_motion": "P 86%; shifts P₂ groups"}, {"frequency_cm-1": 232, "symmetry": "E′", "allowed_in": "Raman and infrared", "gruneisen_parameter": 1.48, "slope_cm-1_per_GPa": 6.9, "kinetic_energy_and_motion": "P 83%, Sr 17%; shifts P₂ groups"}, {"frequency_cm-1": 368, "symmetry": "A2′", "allowed_in": "neither Raman nor infrared", "gruneisen_parameter": 0.89, "slope_cm-1_per_GPa": 6.6, "kinetic_energy_and_motion": "P 99%; stretches P–P"}, {"frequency_cm-1": 372, "symmetry": "A1′", "allowed_in": "Raman", "gruneisen_parameter": 0.86, "slope_cm-1_per_GPa": 6.5, "kinetic_energy_and_motion": "P 100%; stretches P–P"}, {"frequency_cm-1": 430, "symmetry": "A1′", "allowed_in": "Raman", "gruneisen_parameter": 1.12, "slope_cm-1_per_GPa": 9.7, "kinetic_energy_and_motion": "P 99%; stretches P–P"}], "bulk_modulus_GPa": 50, "percent_change_of_axes_for_1_percent_of_volume": {"a": 0.33, "c": 0.34}}, "ground_state": {"method": "r²SCAN+rVV10", "program": "dft", "energy_above_hull_meV_per_atom": 0, "magnetic_order": "none"}, "notes_on_the_results": {"notes": ["A separate calculation of its harmonic spectrum, by frozen waves, found no imaginary mode at its own wavevectors.", "The remaining notes are on the crystal's structure and ground state.", "At its size, the gap in r²SCAN+rVV10 is typically 20 to 40% too narrow, by our tests, and can be under half the real one."]}, "run_times": {"this_property": ["r²SCAN+rVV10 relaxation in a fixed cell, 5 runs (12 atoms, 150 k-points): from 7 s (3 steps) to 17 s (2 steps) on 16 vCPUs, summing to 61 s.", "r²SCAN+rVV10 finite-difference Γ-point phonons with their ground state, 3 runs (12 atoms, 80 k-points): 27 to 76 s each on 16 vCPUs, summing to 2.7 min.", "Together these used 59 vCPU-minutes."]}}